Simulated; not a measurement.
{"formula": "PdCu3", "space_group": "P4/mmm", "property": "plasma frequency and Fermi velocity", "method": {"name": "r²SCAN", "program": "The DFT code and BoltzTraP2 26.3.1", "known_error": "In our tests on 28 metals, its plasma frequencies missed the measured ones by 13% in the median and were mostly too high, most of all in the magnets Fe and FeSn, at 1.7 and 2.6 times the measured."}, "notes": ["BoltzTraP2 interpolated the bands from 7548 irreducible k-points. The sums over the Fermi surface are at 300 K, without spin–orbit coupling. The plasma frequency is Drude's, unscreened. All electrons are taken to have one mean free path λ, which isn't calculated. Correlations that make electrons heavier are left out."], "structure": {"cell": {"a": 3.687, "c": 25.492}, "sites": [["Pd", "1a", 0, 0, 0], ["Pd", "2g", 0, 0, 0.143], ["Pd", "2h", 0.5, 0.5, 0.2853], ["Pd", "2h", 0.5, 0.5, 0.4283], ["Cu", "1c", 0.5, 0.5, 0], ["Cu", "2e", 0, 0.5, 0.5], ["Cu", "2g", 0, 0, 0.2855], ["Cu", "2g", 0, 0, 0.4286], ["Cu", "2h", 0.5, 0.5, 0.1429], ["Cu", "4i", 0, 0.5, 0.0715], ["Cu", "4i", 0, 0.5, 0.2142], ["Cu", "4i", 0, 0.5, 0.3568]], "relaxed_in": "r²SCAN", "starting_structure": "a measured one from the Crystallography Open Database"}, "values": {"plasma_frequency_eV": 5.73, "rms_fermi_velocity_1e5_m_per_s": 7.72, "resistivity_times_mean_free_path_1e-16_ohm_m2": 12.5, "lowest_plasma_frequency_eV": 5.54, "highest_plasma_frequency_eV": 5.83, "resistivity_times_mean_free_path_along_best_axis_1e-16_ohm_m2": 11.8, "resistivity_times_mean_free_path_along_worst_axis_1e-16_ohm_m2": 14.3}, "ground_state": {"method": "r²SCAN", "program": "dft", "energy_above_hull_meV_per_atom": 0, "magnetic_order": "none"}, "notes_on_the_results": {"notes": ["The plasma frequency is 5.83 eV in the ab plane and 5.54 along c, with a root mean square of 5.73. On their own k-mesh, these sums have 0.26 states per eV and atom at the Fermi level.", "The resistivity times λ is 11.8 × 10⁻¹⁶ Ω m² in the ab plane and 14.3 along c, with a harmonic mean of 12.5.", "The remaining notes are on the crystal's structure and ground state.", "The crystal's relaxation began in space group P4mm with 28 atoms in the primitive cell, and ended within 0.03 Å of the higher symmetry of space group P4/mmm."]}, "run_times": {"this_property": ["r²SCAN single point with band energies, 57 runs (28 atoms, 128 k-points): from 28 s (bands at 42 k-points) to 2.4 min (bands at 290 k-points) on 16 vCPUs (AMD EPYC), summing to 77 min.", "BoltzTraP2, band interpolation and Boltzmann transport, 6 runs (28 atoms): from 13 s (20 bands, 42 irreducible k-points) to 92 s (20 bands, 2,808 irreducible k-points) on 4 vCPUs (AMD EPYC), summing to 3.1 min.", "BoltzTraP2, band interpolation and Boltzmann transport (28 atoms, 20 bands, 7,548 irreducible k-points): 5.9 min on 32 vCPUs (AMD EPYC).", "Together these used 24 vCPU-hours."]}}